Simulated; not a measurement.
{"formula": "Y2Ni3", "space_group": "Cmce", "property": "plasma frequency and Fermi velocity", "method": {"name": "r²SCAN", "program": "The DFT code and BoltzTraP2 26.3.1", "known_error": "In our tests on 28 metals, its plasma frequencies missed the measured ones by 13% in the median and were mostly too high, most of all in the magnets Fe and FeSn, at 1.7 and 2.6 times the measured."}, "notes": ["BoltzTraP2 interpolated the bands from 1462 irreducible k-points. The sums over the Fermi surface are at 300 K, without spin–orbit coupling. The plasma frequency is Drude's, unscreened. All electrons are taken to have one mean free path λ, which isn't calculated. Correlations that make electrons heavier are left out."], "structure": {"cell": {"a": 5.092, "b": 9.053, "c": 7.507}, "sites": [["Y", "8f", 0, 0.1598, 0.4032], ["Ni", "4a", 0, 0, 0], ["Ni", "8e", 0.25, 0.4074, 0.25]], "relaxed_in": "r²SCAN", "starting_structure": "a calculated one, made by putting other elements into a structure from the Materials Project or the Crystallography Open Database and relaxing it with the learned potential PET-OMat"}, "values": {"plasma_frequency_eV": 2.63, "rms_fermi_velocity_1e5_m_per_s": 2.73, "resistivity_times_mean_free_path_1e-16_ohm_m2": 20.7, "lowest_plasma_frequency_eV": 2.51, "highest_plasma_frequency_eV": 2.8, "resistivity_times_mean_free_path_along_best_axis_1e-16_ohm_m2": 17.3, "resistivity_times_mean_free_path_along_worst_axis_1e-16_ohm_m2": 23.1}, "ground_state": {"method": "r²SCAN", "program": "dft", "energy_above_hull_meV_per_atom": 13, "magnetic_order": "none"}, "notes_on_the_results": {"notes": ["The plasma frequency is 2.80 eV along c, 2.59 along b and 2.51 along a, with a root mean square of 2.63. On their own k-mesh, these sums have 0.62 states per eV and atom at the Fermi level.", "The resistivity times λ is 17.3 × 10⁻¹⁶ Ω m² along c, 22.8 along a and 23.1 along b, with a harmonic mean of 20.7."]}, "run_times": {"this_property": ["r²SCAN single point with band energies, 8 runs (10 atoms, 320 k-points): from 8 s (bands at 90 k-points) to 22 s (bands at 731 k-points) on 16 vCPUs (AMD EPYC), summing to 2.1 min.", "BoltzTraP2, band interpolation and Boltzmann transport, 4 runs (10 atoms, 7 bands): from 3 s (90 irreducible k-points) to 16 s (1,462 irreducible k-points) on 4 vCPUs (AMD EPYC), summing to 25 s.", "Together these used 36 vCPU-minutes."]}}